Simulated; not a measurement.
{"formula": "Sb2TeSe2", "space_group": "R3m", "property": "infrared spectrum", "method": {"name": "r²SCAN+rVV10, from the harmonic vibrations at Γ and the Born charges, with the response to a field in r²SCAN", "program": "dft", "known_error": "In our tests of r²SCAN on 200 measured infrared and Raman lines of 41 crystals, half of the frequencies were within 1.6% and nine in ten within 7%, soft ones worst, but no intensity was compared with a measurement."}, "notes": ["By symmetry, the optical modes are 4A1 + 4E, seen in both Raman and infrared spectra.", "The lines are at their harmonic, transverse frequencies. Stability away from Γ wasn't calculated. Intensities are areas, averaged over directions and for a mole of the formula as it's written. A relative one has the largest as 100. Brackets give the direction of the field that is absorbed. Only the main shares of the kinetic energy are given. A line with no motion named may still stretch bonds.", "The remaining notes are on the crystal's structure and ground state.", "The ground state's two gaps alone don't show whether spin–orbit coupling has inverted the bands.", "Without spin–orbit coupling, a narrow gap in r²SCAN+rVV10 of a compound of Sb, Te, Hg or Tl can be too wide as well as too narrow.", "With spin–orbit coupling a gap in r²SCAN+rVV10 is usually too narrow, unless the bands are inverted, so it needn't be nearer the real one than the gap without."], "caution": "Some of these results are doubtful; see the notes after them.", "structure": {"cell": {"a": 4.116, "c": 29.681}, "sites": [["Sb", "3a", 0, 0, 0], ["Sb", "3a", 0, 0, 0.2097], ["Te", "3a", 0, 0, 0.3928], ["Se", "3a", 0, 0, 0.6041], ["Se", "3a", 0, 0, 0.8258]], "relaxed_in": "r²SCAN+rVV10", "starting_structure": "a calculated one from the Materials Project"}, "values": {"infrared_active_lines": 8, "strongest_line_cm-1": 68, "its_intensity_km_per_mol": 3542, "total_intensity_km_per_mol": 4002, "highest_polar_longitudinal_frequency_cm-1": 195, "lines": [{"frequency_cm-1": 45, "symmetry": "E (⊥ c)", "relative_intensity": 6, "raman_active": true, "kinetic_energy": "Sb 72%, Te 22%"}, {"frequency_cm-1": 68, "symmetry": "E (⊥ c)", "relative_intensity": 100, "raman_active": true, "kinetic_energy": "Se 54%, Sb 45%", "motion": "stretches Sb–Se"}, {"frequency_cm-1": 77, "symmetry": "A1 (∥ c)", "relative_intensity": 0, "raman_active": true, "kinetic_energy": "Sb 43%, Te 31%, Se 26%"}, {"frequency_cm-1": 122, "symmetry": "E (⊥ c)", "relative_intensity": 0, "raman_active": true, "kinetic_energy": "Te 53%, Sb 31%, Se 16%", "motion": "stretches Sb–Te"}, {"frequency_cm-1": 133, "symmetry": "E (⊥ c)", "relative_intensity": 0, "raman_active": true, "kinetic_energy": "Se 94%", "motion": "stretches Sb–Se"}, {"frequency_cm-1": 144, "symmetry": "A1 (∥ c)", "relative_intensity": 3, "raman_active": true, "kinetic_energy": "Se 90%", "motion": "stretches Sb–Se"}, {"frequency_cm-1": 177, "symmetry": "A1 (∥ c)", "relative_intensity": 5, "raman_active": true, "kinetic_energy": "Sb 52%, Se 30%, Te 18%", "motion": "stretches Sb–Se"}, {"frequency_cm-1": 195, "symmetry": "A1 (∥ c)", "relative_intensity": 0, "raman_active": true, "kinetic_energy": "Sb 56%, Se 24%, Te 20%"}]}, "ground_state": {"method": "r²SCAN+rVV10", "program": "dft", "energy_above_hull_meV_per_atom": 9, "magnetic_order": "none"}, "notes_on_the_results": {"notes": ["The Born charges, as means over directions and each element's atoms, are 5.88 for Sb, −2.40 for Te and −4.68 for Se.", "Spin–orbit coupling more than halves the gap in r²SCAN+rVV10, so these values, which leave it out, may be far off.", "The remaining notes are on the crystal's structure and ground state.", "Learned potentials relaxed some other structures of this formula and put them higher, and DFT didn't calculate them, so one may still be lower."]}, "run_times": {"this_property": ["r²SCAN+rVV10 finite-difference Γ-point phonons with their ground state (5 atoms, 338 k-points): 3.0 min on 16 vCPUs (Intel Xeon).", "r²SCAN DFPT permittivity and Born charges with their ground state (5 atoms, 338 k-points, 2,704-point k-mesh for the field's response in a reduced basis): 11 min on 16 vCPUs (AMD EPYC).", "Together these used 3.6 vCPU-hours."]}}